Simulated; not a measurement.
{"formula": "Sr3Fe2MoO9", "space_group": "P-3m1", "property": "electric field gradients and quadrupole couplings", "method": {"name": "r²SCAN+U (U = 2.5 eV on Fe and 2.7 eV on Mo)", "program": "dft", "known_error": "In our tests on 74 crystals, none a known magnet or with a U, 83 quadrupole couplings lay typically 10% from the measured ones, but small ones can be far off, and in four salts with nearly degenerate d orbitals Fe's Mössbauer splittings were mostly 1.6 to 3 times too large."}, "notes": ["The gradients are for atoms at rest. Vzz is the tensor's principal value of largest size. A coupling is the size of eQVzz/h, for the isotope's tabulated quadrupole moment Q (Stone, IAEA, INDC(NDS)-0833, 2021). A site's number counts its element's sites in the structure's order.", "The gradients are those of the magnetic state, whose order, uneven filling of the orbitals or slight distortion can give a site a gradient or an asymmetry that the structure's symmetry forbids. Where it makes a site's atoms differ, the largest is given. An NQR line leaves out the hyperfine field of that order, which would split it.", "The remaining notes are on the crystal's structure and ground state.", "In our tests on oxides, the gap in r²SCAN with a U missed measured ones by 0.5 eV on average, and was about as often too wide as too narrow.", "r²SCAN+U can choose the wrong magnetic order, or give one to a crystal that really has none."], "values": {"sites": {"Sr1": {"Vzz_1e21_V_per_m2": 2.81, "asymmetry": 0.0, "isotope": "87Sr", "quadrupole_coupling_size_MHz": 20.8, "highest_NQR_line_MHz": 3.46}, "Sr2": {"Vzz_1e21_V_per_m2": -1.13, "asymmetry": 0.0, "isotope": "87Sr", "quadrupole_coupling_size_MHz": 8.3, "highest_NQR_line_MHz": 1.38}, "Fe": {"Vzz_1e21_V_per_m2": 0.94, "asymmetry": 0.0}, "Mo": {"Vzz_1e21_V_per_m2": 0.52, "asymmetry": 0.0, "isotope": "95Mo", "quadrupole_coupling_size_MHz": 0.278, "highest_NQR_line_MHz": 0.083}, "O1": {"Vzz_1e21_V_per_m2": 5.23, "asymmetry": 0.03, "Vzz_axis": "towards a neighbouring Fe", "isotope": "17O", "quadrupole_coupling_size_MHz": 3.24, "highest_NQR_line_MHz": 0.971}, "O2": {"Vzz_1e21_V_per_m2": 2.32, "asymmetry": 0.04, "Vzz_axis": "along its bonds to Fe and Mo", "isotope": "17O", "quadrupole_coupling_size_MHz": 1.44, "highest_NQR_line_MHz": 0.431}}}, "structure": {"cell": {"a": 5.572, "c": 6.854}, "sites": [["Sr", "1a", 0, 0, 0], ["Sr", "2d", "1/3", "2/3", 0.3196], ["Fe", "2d", "1/3", "2/3", 0.8472], ["Mo", "1b", 0, 0, 0.5], ["O", "3e", 0.5, 0, 0], ["O", "6i", 0.1621, 0.8379, 0.6599]], "relaxed_in": "r²SCAN+U (U = 2.5 eV on Fe and 2.7 eV on Mo)", "starting_structure": "a calculated one from the Alexandria database"}, "ground_state": {"method": "r²SCAN+U", "program": "dft", "energy_above_hull_meV_per_atom": 0, "magnetic_order": "antiferromagnetic"}, "notes_on_the_results": {"notes": ["By Löwdin's projections, O1's p orbital along the axis of Vzz holds 1.63 electrons, and the two across it 1.73 each on average; O2's p orbital along the axis of Vzz holds 1.63 electrons, and the two across it 1.67 each on average. These counts move charge from anions to cations, so they compare only between sites with like neighbours, and to about 0.03 electron. In our tests an imbalance of under 0.2 electron followed the gradient poorly."]}, "run_times": {"this_property": ["r²SCAN+U single point with electric field gradients (15 atoms, 288 k-points, spin-polarised): 25 s on 16 vCPUs (AMD EPYC).", "r²SCAN+U single point (15 atoms, 288 k-points, spin-polarised): 26 s on 16 vCPUs (AMD EPYC).", "Together these used 14 vCPU-minutes."]}}